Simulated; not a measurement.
{"formula": "MgNiRh2", "space_group": "I-4m2", "property": "electric field gradients and quadrupole couplings", "method": {"name": "r²SCAN", "program": "our DFT code", "known_error": "In our tests on 74 crystals, 83 quadrupole couplings of various elements lay typically 10% from the measured ones, and within 25% four times in five, though small ones can be far off."}, "notes": ["The gradients are for atoms at rest. Vzz is the tensor's principal value of largest size. A coupling is the size of eQVzz/h, for the isotope's tabulated quadrupole moment Q (Stone, IAEA, INDC(NDS)-0833, 2021). A site's number counts its element's sites in the structure's order.", "The gradient at Ni is less sure than the known error says. In our repeats of gradients over 0.3 × 10²¹ V/m² that passed our other checks, our DFT code's and VASP's sizes differed by over a quarter at 17 of 48 sites of Ni and 12 of 44 of Ir, against 4% of all others."], "caution": "Some of these results are doubtful; see the notes after them.", "structure": {"cell": {"a": 3.744, "c": 7.639}, "sites": [["Mg", "2a", 0, 0, 0], ["Ni", "2c", 0, 0.5, 0.25], ["Rh", "2b", 0, 0, 0.5], ["Rh", "2d", 0, 0.5, 0.75]], "relaxed_in": "r²SCAN", "starting_structure": "a calculated one from the Alexandria database"}, "values": {"sites": {"Mg": {"Vzz_1e21_V_per_m2": 0.33, "asymmetry": 0.0, "Vzz_axis": "along c", "isotope": "25Mg", "quadrupole_coupling_size_MHz": 1.61, "highest_NQR_line_MHz": 0.482}, "Ni": {"Vzz_1e21_V_per_m2": 0.19, "asymmetry": 0.0, "isotope": "61Ni", "quadrupole_coupling_size_MHz": 0.747, "highest_NQR_line_MHz": 0.374}, "Rh1": {"Vzz_1e21_V_per_m2": -0.83, "asymmetry": 0.0}, "Rh2": {"Vzz_1e21_V_per_m2": -0.93, "asymmetry": 0.0}}}, "ground_state": {"method": "r²SCAN", "program": "our DFT code", "energy_above_hull_meV_per_atom": 105, "magnetic_order": "none"}, "notes_on_the_results": {"notes": ["At Ni, Rh1 and Rh2, a coarser mesh of k-points may change the gradient by up to a quarter, or by 0.04 × 10²¹ V/m² where it is small.", "The remaining notes are on the crystal's structure and ground state.", "Another structure of this formula, one built by analogy with a form of MgFeRh₂, in space group Fm-3m, lies 25 meV per atom below the crystal."]}, "run_times": {"this_property": ["Our DFT code, r²SCAN single point with electric field gradients (4 atoms, 18,000 k-points): 50 s on 16 vCPUs (Intel Xeon).", "Our DFT code, r²SCAN single point with electric field gradients (4 atoms, 7,776 k-points): 64 s on 4 vCPUs (Intel Xeon).", "Together these used 18 vCPU-minutes."]}}